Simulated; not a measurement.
{"formula": "HfAgZn14", "space_group": "Amm2", "property": "orbital make-up of the electronic states", "method": {"name": "r²SCAN, with Löwdin's projections of the states", "program": "our DFT code", "known_error": "In our tests on 61 crystals, our DFT code and VASP agreed within 0.05 eV on a centre and 1 point on a share nine times in ten, but another choice of orbitals often changes a share by 10 to 60% of itself, and typically moves a centre by 0.1 eV, or by 0.3 for an early metal's d and 0.7 for a metal's p."}, "notes": ["Our DFT code projects the states on free atoms' orbitals, made orthogonal by Löwdin's method, and our own script averages over energy, so counts and shares are approximate.", "A shell's centre is the mean energy of the middle 80% of its filled states, over all its element's atoms, and its marks are the means around their 10% and 90% points. Its count includes its share of the bonds, so a formally empty shell has one too.", "In our tests against measurement (in arXiv:1505.05245 and arXiv:2007.11150), r²SCAN put the d states of Zn and Cd 1.6 to 3.2 eV too high.", "Energies are from the Fermi level, and states are counted down to −12 eV, or −17 for Hf 5d and Zn 3d. A shell may have gaps between its marks, so its centre is a mean and needn't be a level. Weight in a distant band can pull a mark far out, and the centre too.", "Densities of states are of both spins, and are converged to about 5%, except beside narrow peaks and in dips. Those at the Fermi level are averaged over about 0.1 eV, so beside a steep edge they take in its tail.", "These states are calculated without spin–orbit coupling, which would split Hf 5d."], "caution": "Some of these results are doubtful; see the notes after them.", "values": {"filled_shells": {"Hf 5d": {"electrons_per_atom": 4.3, "centre_eV": -1.99, "lower_mark_eV": -6.5, "upper_mark_eV": -0.3}, "Ag 4d": {"electrons_per_atom": 9.8, "centre_eV": -5.46, "lower_mark_eV": -6.8, "upper_mark_eV": -4.4}, "Zn 3d": {"electrons_per_atom": 10.0, "centre_eV": -7.77, "lower_mark_eV": -8.4, "upper_mark_eV": -7.2}}, "states_at_the_fermi_level_per_eV_per_atom": 0.24, "mean_states_per_eV_per_atom_in_ranges_from_the_fermi_level": {"−1.5 to 0 eV": 0.33, "−0.3 to 0 eV": 0.25, "0 to 0.3 eV": 0.27, "0 to 1.5 eV": 0.26}, "shares_at_the_fermi_level_percent": {"Hf 5d": 25, "Zn 3d": 3, "Ag 4d": 1, "the rest": 71}, "states_at_the_fermi_level_per_eV_per_atom_of_its_element": {"Hf 5d": 0.96, "Ag 4d": 0.041, "Zn 3d": 0.007}}, "structure": {"cell": {"a": 8.428, "b": 6.283, "c": 9.162}, "sites": [["Hf", "2a", 0, 0, 0], ["Ag", "2a", 0, 0, 0.4391], ["Zn", "2b", 0.5, 0, 0.414], ["Zn", "2b", 0.5, 0, 0.9815], ["Zn", "4c", 0.2456, 0, 0.2419], ["Zn", "4c", 0.2574, 0, 0.8044], ["Zn", "4d", 0, 0.205, 0.7212], ["Zn", "4e", 0.5, 0.2116, 0.7006], ["Zn", "8f", 0.2581, 0.2153, 0.5252]], "relaxed_in": "r²SCAN", "starting_structure": "a calculated one from the Alexandria database"}, "ground_state": {"method": "r²SCAN", "program": "our DFT code", "energy_above_hull_meV_per_atom": 77, "magnetic_order": "none"}, "notes_on_the_results": {"notes": ["Within 1.5 eV of the Fermi level the density of states, per eV and atom and averaged over about 0.1 eV, is highest (0.37) at −1.35 eV. Within 1.5 eV of the Fermi level it is lowest (0.20) at +0.95 eV.", "The rest of the states lies in shells that aren't named, such as most elements' outer s, or in no orbital, as between the atoms. At the Fermi level it is so large that the named shells are a poor description. Most metals' empty p shells aren't projected on, so their neighbours' counts and shares take in part of that weight."]}, "run_times": {"this_property": ["Our DFT code, r²SCAN single point with density of states (16 atoms, 245 k-points, 1,352-point k-mesh for the density of states): 2.6 min on 16 vCPUs (Intel Xeon)."]}}